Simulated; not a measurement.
{"series": "Responses to fields and strains: Fluorite oxides with 8 Ti on cation sites, in a cell of 32 formula units, stress-free", "what_changes": "the host", "about": "These values are gathered from the members' own records, and the series may have further members that aren't given here. A pair of members is compared in the methods that have both. The methods disagree on it if two put it in opposite orders, each by more than any stated margin, and it's otherwise too close to tell if one is within that margin. Signs are counted likewise. A percentage is null where the mean size is within the margin. Agreement between methods doesn't show that they're right.", "quantities": [{"quantity": "the polar phase's mean static permittivity", "methods_and_checks": ["DFT, for one domain at 0 K, from structures that the learned potential PET-MAD proposed. Each functional has its own relaxations. Against measurements, the static permittivity of stress-free cells in r²SCAN+rVV10 had errors of −31 to +145% (8 values) in HfO2 and its alloys and −11 to +27% (6 values) in ZrO2 and its alloys."], "members": [{"member": "Hf0.5Zr0.5O2", "r²SCAN+rVV10": 33.0, "PBEsol": 33.9, "LDA": 30.2}, {"member": "HfO2", "r²SCAN+rVV10": 29.9, "PBEsol": 31.7, "LDA": 28.3}, {"member": "ZrO2", "note": "In r²SCAN the polar cell lies 33% of the way from the pure phase to the monoclinic phase, so its piezoelectric constants can be far from an undistorted one's. In r²SCAN the polar cell would deform if it were wholly free, so its permittivity is only that of a held cell.", "r²SCAN+rVV10": 36.8, "PBEsol": 37.2, "LDA": 32.5}]}, {"quantity": "the polar phase's e33, in C/m²", "methods_and_checks": ["DFT, for one domain at 0 K, from structures that the learned potential PET-MAD proposed. Each functional has its own relaxations. Signs are for an axis along the polarisation, as counted from the fluorite structure. This quantity wasn't checked against measurements in HfO2 or ZrO2."], "members": [{"member": "Hf0.5Zr0.5O2", "r²SCAN+rVV10": -2.65, "PBEsol": -2.16, "LDA": -1.88}, {"member": "HfO2", "r²SCAN+rVV10": -2.07, "PBEsol": -1.86, "LDA": -1.57}, {"member": "ZrO2", "note": "In r²SCAN the polar cell lies 33% of the way from the pure phase to the monoclinic phase, so its piezoelectric constants can be far from an undistorted one's. In r²SCAN the polar cell would deform if it were wholly free.", "r²SCAN+rVV10": -4.01, "PBEsol": -2.66, "LDA": -2.2}], "agreement": {"margin": 0.015, "all methods": {"on_each_member's_sign": {"agree": 3, "disagree": 0}, "on_each_pair's_order": {"agree": 3, "disagree": 0}}, "PBEsol against r²SCAN+rVV10": {"on_each_member's_sign": {"agree": 3, "disagree": 0}, "on_each_pair's_order": {"agree": 3, "disagree": 0}, "mean_difference": 0.683, "mean_absolute_difference_as_percent_of_the_mean_size": 23.5, "mean_absolute_difference_in_changes_between_members_as_percent_of_their_mean_size": 58.8}, "LDA against r²SCAN+rVV10": {"on_each_member's_sign": {"agree": 3, "disagree": 0}, "on_each_pair's_order": {"agree": 3, "disagree": 0}, "mean_difference": 1.03, "mean_absolute_difference_as_percent_of_the_mean_size": 35.3, "mean_absolute_difference_in_changes_between_members_as_percent_of_their_mean_size": 67.5}}}, {"quantity": "the polar phase's d33 with its plane clamped, in pm/V", "methods_and_checks": ["DFT, for one domain at 0 K, from structures that the learned potential PET-MAD proposed. Each functional has its own relaxations. Signs are for an axis along the polarisation, as counted from the fluorite structure. This quantity wasn't checked against measurements in HfO2 or ZrO2."], "members": [{"member": "Hf0.5Zr0.5O2", "r²SCAN+rVV10": -7.66, "PBEsol": -6.25, "LDA": -5.02}, {"member": "HfO2", "r²SCAN+rVV10": -5.48, "PBEsol": -5.14, "LDA": -3.99}, {"member": "ZrO2", "note": "In r²SCAN the polar cell lies 33% of the way from the pure phase to the monoclinic phase, so its piezoelectric constants can be far from an undistorted one's. In r²SCAN the polar cell would deform if it were wholly free. The polar phase's softest strain has a modulus of 20 GPa in r²SCAN+rVV10, 48 GPa in PBEsol and 75 GPa in LDA, so the constants d that involve it are uncertain.", "r²SCAN+rVV10": -12.82, "PBEsol": -8.23, "LDA": -6.12}], "agreement": {"margin": 0.05, "all methods": {"on_each_member's_sign": {"agree": 3, "disagree": 0}, "on_each_pair's_order": {"agree": 3, "disagree": 0}}, "PBEsol against r²SCAN+rVV10": {"on_each_member's_sign": {"agree": 3, "disagree": 0}, "on_each_pair's_order": {"agree": 3, "disagree": 0}, "mean_difference": 2.11, "mean_absolute_difference_as_percent_of_the_mean_size": 24.4, "mean_absolute_difference_in_changes_between_members_as_percent_of_their_mean_size": 57.9}, "LDA against r²SCAN+rVV10": {"on_each_member's_sign": {"agree": 3, "disagree": 0}, "on_each_pair's_order": {"agree": 3, "disagree": 0}, "mean_difference": 3.61, "mean_absolute_difference_as_percent_of_the_mean_size": 41.7, "mean_absolute_difference_in_changes_between_members_as_percent_of_their_mean_size": 71.0}}}, {"quantity": "the monoclinic phase's mean static permittivity", "methods_and_checks": ["DFT, for one domain at 0 K, from structures that the learned potential PET-MAD proposed. Each functional has its own relaxations. Against measurements, the static permittivity of stress-free cells in r²SCAN+rVV10 had errors of −31 to +145% (8 values) in HfO2 and its alloys and −11 to +27% (6 values) in ZrO2 and its alloys."], "members": [{"member": "Hf0.5Zr0.5O2", "r²SCAN+rVV10": 22.8, "r²SCAN": 23.4, "PBEsol": 23.4, "LDA": 22.2, "HSE06": 23.2}, {"member": "HfO2", "r²SCAN+rVV10": 21.8, "r²SCAN": 22.3, "PBEsol": 22.5, "LDA": 21.4, "HSE06": 22.4}, {"member": "ZrO2", "r²SCAN+rVV10": 24.5, "r²SCAN": 25.1, "PBEsol": 24.6, "LDA": 23.3, "HSE06": 23.2}], "agreement": {"margin": 0.2, "all methods": {"on_each_member's_sign": {"agree": 3, "disagree": 0}, "on_each_pair's_order": {"agree": 2, "disagree": 0, "too_close_to_tell": 1}}, "r²SCAN against r²SCAN+rVV10": {"on_each_member's_sign": {"agree": 3, "disagree": 0}, "on_each_pair's_order": {"agree": 3, "disagree": 0}, "mean_difference": 0.567, "mean_absolute_difference_as_percent_of_the_mean_size": 2.5, "mean_absolute_difference_in_changes_between_members_as_percent_of_their_mean_size": 3.7}, "PBEsol against r²SCAN+rVV10": {"on_each_member's_sign": {"agree": 3, "disagree": 0}, "on_each_pair's_order": {"agree": 3, "disagree": 0}, "mean_difference": 0.467, "mean_absolute_difference_as_percent_of_the_mean_size": 2.0, "mean_absolute_difference_in_changes_between_members_as_percent_of_their_mean_size": 22.2}, "LDA against r²SCAN+rVV10": {"on_each_member's_sign": {"agree": 3, "disagree": 0}, "on_each_pair's_order": {"agree": 3, "disagree": 0}, "mean_difference": -0.733, "mean_absolute_difference_as_percent_of_the_mean_size": 3.2, "mean_absolute_difference_in_changes_between_members_as_percent_of_their_mean_size": 29.6}, "HSE06 against r²SCAN+rVV10": {"on_each_member's_sign": {"agree": 3, "disagree": 0}, "on_each_pair's_order": {"agree": 2, "disagree": 0, "too_close_to_tell": 1}, "mean_difference": -0.1, "mean_absolute_difference_as_percent_of_the_mean_size": 3.3, "mean_absolute_difference_in_changes_between_members_as_percent_of_their_mean_size": 70.4}}}]}